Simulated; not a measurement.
{"formula": "Li2ZrTeO6", "space_group": "R3", "property": "Seebeck coefficient against doping and temperature", "of": {"carriers": "electrons"}, "method": {"name": "Boltzmann equation at a constant relaxation time, on r²SCAN's bands with spin–orbit coupling", "program": "The DFT code and BoltzTraP2 26.3.1", "known_error": "In our only tests with gaps over 1 eV in r²SCAN, on three oxides and TiCoSb, whose gaps reach 2.2 eV, it fell short of all 14 measured coefficients, typically by a third."}, "notes": ["BoltzTraP2 interpolated the bands from 317 k-points that symmetry leaves distinct, and misses further points near the edges by about 1 meV.", "Each mass is that of one parabolic band with as many electrons and the same conductivity or Seebeck coefficient.", "The values without an axis are for grains of all orientations side by side.", "While one sign of carrier conducts, the coefficient depends on how the relaxation time changes with energy, and not on its length. The second set of values has scattering in proportion to the density of states, which in doped crystals missed measurements by more, nearly always falling short, and sometimes had the wrong sign.", "The highest power factor is sought among the dopings of 10¹⁷ to 10²¹ per cm³ that give the coefficient the carriers' own sign, and leave the Fermi level within 0.5 eV of the gap.", "Doping only moves the Fermi level in the static crystal's bands, which is crude at 10²¹ per cm³. Phonon drag and polarons are left out, and whether the crystal can be so doped or so heated isn't calculated.", "The remaining notes are on the crystal's structure and ground state.", "The gap in r²SCAN is typically 20 to 30% too narrow, by our tests."], "caution": "The crystal's structure or ground state is in some doubt; see the notes after the results.", "values": {"net_doping_per_cm3": [1e+18, 1e+19, 1e+20, 1e+21], "seebeck_coefficient_microvolt_per_K": {"300 K": [-561, -364, -178, -53], "600 K": [-653, -455, -261, -100], "900 K": [-707, -509, -313, -136]}, "seebeck_coefficient_with_scattering_by_density_of_states_microvolt_per_K": {"300 K": [-509, -314, -135, -25], "600 K": [-599, -401, -210, -55], "900 K": [-651, -453, -258, -89]}, "seebeck_coefficient_by_axis_microvolt_per_K": {"a": {"300 K": [-561, -364, -178, -53], "600 K": [-654, -456, -262, -101], "900 K": [-709, -511, -315, -138]}, "c": {"300 K": [-560, -363, -177, -51], "600 K": [-651, -453, -260, -97], "900 K": [-704, -506, -310, -133]}}, "conductivity_over_relaxation_time_1e18_per_ohm_m_s": {"300 K": [0.035, 0.35, 3.5, 32], "600 K": [0.034, 0.34, 3.3, 30], "900 K": [0.032, 0.32, 3.1, 29]}, "conductivity_over_relaxation_time_by_axis_1e18_per_ohm_m_s": {"a": {"300 K": [0.033, 0.33, 3.3, 30], "600 K": [0.032, 0.32, 3.1, 29], "900 K": [0.03, 0.3, 3.0, 27]}, "c": {"300 K": [0.04, 0.4, 4.0, 35], "600 K": [0.038, 0.38, 3.8, 34], "900 K": [0.035, 0.35, 3.5, 32]}}, "fermi_level_above_the_conduction_band_bottom_eV": {"300 K": [-0.1, -0.04, 0.03, 0.2], "600 K": [-0.26, -0.14, -0.02, 0.18], "900 K": [-0.45, -0.27, -0.08, 0.16]}, "conductivity_mass_in_electron_masses": {"300 K": [0.79, 0.8, 0.81, 0.89], "600 K": [0.84, 0.84, 0.85, 0.93], "900 K": [0.89, 0.89, 0.9, 0.98]}, "seebeck_mass_in_electron_masses": {"300 K": [1.7, 1.7, 1.7, 1.8], "600 K": [1.7, 1.7, 1.7, 1.8], "900 K": [1.7, 1.7, 1.8, 1.8]}, "highest_power_factor_over_relaxation_time_1e10_W_per_m_K2_s": {"300 K": 12, "600 K": 32, "900 K": 53}, "doping_at_that_power_factor_per_cm3": {"300 K": 2e+20, "600 K": 5e+20, "900 K": 8e+20}, "seebeck_coefficient_at_that_power_factor_microvolt_per_K": {"300 K": -130, "600 K": -136, "900 K": -149}, "gap_of_these_bands_eV": 3.75}, "structure": {"cell": {"a": 5.167, "c": 13.898}, "sites": [["Li", "3a", 0, 0, 0], ["Li", "3a", 0, 0, 0.5111], ["Zr", "3a", 0, 0, 0.7254], ["Te", "3a", 0, 0, 0.2211], ["O", "9b", 0.0359, 0.7083, 0.2951], ["O", "9b", 0.048, 0.3608, 0.8025]], "relaxed_in": "r²SCAN", "starting_structure": "a measured one from the Crystallography Open Database"}, "ground_state": {"method": "r²SCAN", "program": "dft", "energy_above_hull_meV_per_atom": 0, "magnetic_order": "none"}, "notes_on_the_results": {"notes": ["The bands have a gap of 3.75 eV, against a gap of 3.74 eV without spin–orbit coupling.", "Within 0.3 eV of their bottom, the conduction bands have minima at the zone-boundary point k = (0, 0.5, 1) (3 valleys). Here k is in the reciprocal axes of the conventional cell. Valleys with a barrier of under 15 meV between them count as one.", "The remaining notes are on the crystal's structure and ground state.", "The crystal's relaxation moved far from the starting structure."]}, "run_times": {"this_property": ["r²SCAN+SOC single point with band energies, 3 runs (10 atoms, 98 k-points): from 10 s (bands at 60 k-points) to 25 s (bands at 234 k-points) on 16 vCPUs (AMD EPYC), summing to 45 s.", "BoltzTraP2, band interpolation and Boltzmann transport (10 atoms, 18 bands, 317 irreducible k-points): 13 s on 4 vCPUs (Intel Xeon).", "BoltzTraP2, band interpolation and search for valleys (10 atoms, 18 bands, 317 irreducible k-points): 5 s on 4 vCPUs (Intel Xeon).", "Together these used 13 vCPU-minutes."]}}